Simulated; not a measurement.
{"series": "Guests making the same hops into vacancies of amorphous Ta₄N, in which only the guest changes", "guest": "Al", "host": "amorphous Ta₄N", "what": "One Al atom on a site of Ta, hopping into a vacancy of that site's element beside it. A real glass needn't diffuse by vacancies, which can close up, above all when it's warm.", "method": "Plane-wave PAW DFT in our DFT code, in neutral cells at the host's own lattice, with a Gaussian smearing of 0.1 eV and no vibrational terms. r²SCAN relaxed the atoms to about 0.025 eV/Å, and ran climbing-image elastic bands to 0.06, at the one k-point (¼, ¼, ¼) and without the program's default test that a top has only one unstable direction. Its energies are single points with a search for lower electronic states, on a shifted 2×2×2 mesh, with a smooth cutoff centred on 510 eV, and are extrapolated to no smearing. PBEsol and RPBE have the same structures, scaled to the host's volume in that functional, with no relaxation or search of their own, so a very low barrier can come out negative. They start from r²SCAN's state, or for a foreign guest from V to Ni afresh, with a moment on it.", "search": "The learned potential PET-MAD-S 1.6 tried 24 random vacancies, each with up to three of its nearest like atoms. 21 stayed open at both ends of a hop with a barrier, and each took its easiest such hop. r²SCAN ran 12 of them for the host's own atom, and these are among those that it confirmed. So they aren't a fair sample of all its sites, and probably favour that atom over a guest. A guest starts from that atom's band. The potential also relaxed three bowed paths for it, and r²SCAN ran the lowest that went another way, if that was about as low. Other neighbours' hops, and the vacancy's way back round the guest, weren't tried.", "definitions": "The substitution energy is that of exchanging a host atom for the guest, with both elements as reservoirs. It and the binding count from any lower state to which the host relaxed once its atom was put back (host_settled_by_eV). A vacancy's formation energy is against its own element too. The binding is positive where the guest makes the vacancy cheaper to form. The barrier is the path's top over its start. The activation over the host's own atom is the guest's barrier, less that atom's on the same hop and less the binding. An element's reference is its crystal, relaxed in each functional: face-centred cubic Al; body-centred cubic Ta. A rate is (kT/h) exp(−barrier/kT), with that prefactor assumed, for a guest that is already at the start. It ignores the hop back, and so is no rate of diffusion. Neighbours lie within 0.45 Å of the sum of the two covalent radii. Charges and volumes are Bader's, and are null where the program warned of unstable basins at or beside the guest, and for Be, whose charges proved erratic. Moments are Hirshfeld's, and in a host that is otherwise no magnet a small one on the cell alone may be an artefact. atoms_near lists those within 3.6 Å of the guest, by their x, y and z from it in Å. band is at the one k-point, and gives each image's distance of the guest from its start in Å, and its energy in eV. Of the other bands, an unfinished one was usually stopped as too high, so its top is no saddle, and one to no well ends under 0.05 eV below its top. band's_warnings are the program's own codes. estimated_change_at_a_relaxed_volume_eV comes from the pressures and the bulk modulus, and isn't included in any value.", "lab_check": "This sort of host hasn't been checked. In metallic glasses, changes between guests in the main method's mean activation over the host's own atom missed those in measured activation energies of diffusion by 105% of their size.", "known_errors": "Sites differ, and one guest's barriers in one host scatter by a median 60% of their mean. A missed path leaves a barrier too high. Twice as many bowed paths from another seed moved 48 barriers by a mean of 0.000 eV (0.0% of their mean size). Going from the one k-point to the mesh moved 1309 barriers of voids and vacancies by a mean of 0.05 eV (5% of their mean size), and a 3×3×3 mesh then moved 16 voids' barriers by a mean of 0.02 eV (1% of their mean size). VASP's r²SCAN, on the same structures, differed from 23 barriers by a mean of 0.005 eV (0.5% of their mean size). The test of a top's order left 13 voids' barriers unchanged, 12 of them in metallic glasses. Three more, in trial cells of nitrides, gave no comparison, as the repeat found a lower start. No larger cell was tried.", "the_host": {"cells": "3 periodic cells with no surface, chosen from four or five for a low energy and no strong Bragg peak, though so small a cell can be partly ordered or demixed. Learned potentials quenched them from the melt (NEP89, under 1 GPa, at about 200 K/ps; PET-MAD-S 1.6 at about 300 K/ps), with springs to keep hot anions from pairing. The learned PET-MAD-S 1.6 annealed each briefly and kept whichever of 650 or more local disturbances, swaps of unlike atoms among them, lowered it, and r²SCAN relaxed it to about zero stress. Such a glass can still settle further, and a deposited film can be more porous, less pure or crystalline.", "atoms_in_a_cell": {"N": 20, "Ta": 80}, "in_r²SCAN_without_spin": {"density_g_cm3": 15.5, "one_cell's_rough_bulk_modulus_GPa": 220, "states_at_the_Fermi_level_per_eV_and_atom": 0.56, "mean_Bader_charges_e": {"N": -1.79, "Ta": 0.45}}}, "over_the_hops": {"on_Ta_sites": {"substitution_energy_eV": {"count": 4, "mean": {"r²SCAN": 0.12, "PBEsol": 0.16, "RPBE": 0.13}, "r²SCAN's_range": [-0.44, 0.65], "r²SCAN's_standard_error": 0.23, "methods'_agreement_beyond_0.05_eV": {"on_each_member's_sign": {"agree": 3, "disagree": 0, "too_close_to_tell": 1}, "on_each_pair's_order": {"agree": 6, "disagree": 0}}}, "binding_to_the_vacancy_eV": {"count": 3, "mean": {"r²SCAN": 0.05, "PBEsol": 0.03, "RPBE": 0.03}, "r²SCAN's_range": [-0.52, 0.6], "r²SCAN's_standard_error": 0.32, "methods'_agreement_beyond_0.05_eV": {"on_each_member's_sign": {"agree": 3, "disagree": 0}, "on_each_pair's_order": {"agree": 3, "disagree": 0}}}, "barrier_eV": {"count": 4, "mean": {"r²SCAN": 0.45, "PBEsol": 0.38, "RPBE": 0.4}, "r²SCAN's_range": [0.1, 0.67], "r²SCAN's_standard_error": 0.13, "methods'_agreement_beyond_0.05_eV": {"on_each_member's_sign": {"agree": 4, "disagree": 0}, "on_each_pair's_order": {"agree": 4, "disagree": 1, "too_close_to_tell": 1}}}, "activation_over_the_host's_own_atom_eV": {"count": 3, "mean": {"r²SCAN": -0.39, "PBEsol": -0.41, "RPBE": -0.41}, "r²SCAN's_range": [-0.6, -0.03], "r²SCAN's_standard_error": 0.18, "methods'_agreement_beyond_0.05_eV": {"on_each_member's_sign": {"agree": 2, "disagree": 0, "too_close_to_tell": 1}, "on_each_pair's_order": {"agree": 2, "disagree": 0, "too_close_to_tell": 1}}}}}, "hops": [{"hop": 1, "cell": 1, "between_sites_of": "Ta", "barrier_eV": {"r²SCAN": 0.43, "PBEsol": 0.36, "RPBE": 0.48}, "end_over_start_eV": {"r²SCAN": 0.28, "PBEsol": 0.1, "RPBE": 0.35}, "substitution_energy_eV": {"r²SCAN": 0.65, "PBEsol": 0.65, "RPBE": 0.55}, "binding_to_the_vacancy_eV": {"r²SCAN": -0.52, "PBEsol": -0.53, "RPBE": -0.5}, "activation_over_the_host's_own_atom_eV": {"r²SCAN": -0.6, "PBEsol": -0.58, "RPBE": -0.52}, "barrier_of_the_host's_own_atom_eV": {"r²SCAN": 1.56, "PBEsol": 1.47, "RPBE": 1.51}, "vacancy's_formation_energy_with_no_guest_eV": {"r²SCAN": 3.41, "PBEsol": 3.53, "RPBE": 2.99}, "log10_of_the_hop's_rate_per_s": {"100 °C": {"r²SCAN": 7.0, "PBEsol": 8.0, "RPBE": 6.4, "spread": 1.6}, "400 °C": {"r²SCAN": 9.9, "PBEsol": 10.4, "RPBE": 9.5, "spread": 0.9}}, "in_r²SCAN": {"with_no_vacancy": {"distance_from_the_site_Å": 0.3, "neighbours": {"N": {"count": 1, "shortest_Å": 2.35, "mean_Å": 2.35}, "Ta": {"count": 10, "shortest_Å": 2.74, "mean_Å": 2.98}}, "charge_e": 0.53, "volume_Å³": 13.3, "moment_μB": 0.0}, "at_the_start": {"neighbours": {"N": {"count": 1, "shortest_Å": 2.08, "mean_Å": 2.08}, "Ta": {"count": 9, "shortest_Å": 2.79, "mean_Å": 3.0}}, "charge_e": 0.88, "volume_Å³": 12.7, "moment_μB": 0.0, "atoms_near": "N -1.74 0.81 -0.82; N -0.29 -1.00 -2.55; Ta 1.39 2.36 0.54; Ta -0.37 1.29 2.50; Ta 1.94 -2.14 0.17; Ta -1.35 2.62 0.20; Ta -0.01 -1.79 2.35; Ta -2.84 0.14 0.88; Ta 2.82 0.58 -1.04; Ta -2.26 -0.75 -2.13; Ta 2.69 0.06 2.00; Ta -1.56 -3.02 0.55; Ta -0.34 -2.99 -1.91; Ta 1.74 -1.27 -2.83"}, "at_the_top": {"neighbours": {"N": {"count": 2, "shortest_Å": 1.93, "mean_Å": 1.94}, "Ta": {"count": 5, "shortest_Å": 2.71, "mean_Å": 2.9}}, "charge_e": 1.62, "volume_Å³": 9.7, "moment_μB": 0.0, "atoms_near": "N -1.88 0.19 0.43; N -0.35 -1.50 -1.18; N 1.85 0.20 -1.69; Ta 1.26 1.62 1.77; Ta 2.82 -0.09 0.23; Ta -2.44 -1.41 -0.86; Ta -1.49 2.04 1.54; Ta 1.71 -1.97 -1.58; Ta 2.38 2.28 -1.44"}, "moving_most_across_the_top": "the guest", "at_the_end": {"neighbours": {"N": {"count": 3, "shortest_Å": 2.11, "mean_Å": 2.13}, "Ta": {"count": 9, "shortest_Å": 2.96, "mean_Å": 3.16}}, "charge_e": 1.47, "volume_Å³": 10.3, "moment_μB": 0.0}, "jump_Å": 2.47, "neighbours_left_behind": 5, "other_atoms_that_moved_over_1_Å": [], "band": [[0.0, 0.0], [0.4, 0.1], [0.9, 0.3], [1.4, 0.45], [1.7, 0.43], [2.2, 0.33], [2.5, 0.3]], "moved_with_spin": false, "rise_in_the_cell's_pressure_from_start_to_top_GPa": -0.19, "estimated_change_at_a_relaxed_volume_eV": {"barrier": 0.0}}}, {"hop": 2, "cell": 1, "between_sites_of": "Ta", "no_binding": "The guest's places with and without the vacancy are 1.7 Å apart, so the difference between two sites might count as binding.", "doubts": ["At the start, the guest lies over 1 Å from its place in the hop of the host's own atom."], "barrier_eV": {"r²SCAN": 0.1, "PBEsol": 0.09, "RPBE": 0.08}, "end_over_start_eV": {"r²SCAN": -0.03, "PBEsol": 0.04, "RPBE": -0.02}, "substitution_energy_eV": {"r²SCAN": 0.24, "PBEsol": 0.25, "RPBE": 0.26}, "barrier_of_the_host's_own_atom_eV": {"r²SCAN": 0.37, "PBEsol": 0.37, "RPBE": 0.33}, "vacancy's_formation_energy_with_no_guest_eV": {"r²SCAN": 1.6, "PBEsol": 1.64, "RPBE": 1.47}, "log10_of_the_hop's_rate_per_s": {"100 °C": {"r²SCAN": 11.6, "PBEsol": 11.7, "RPBE": 11.8, "spread": 0.2}, "400 °C": {"r²SCAN": 12.4, "PBEsol": 12.5, "RPBE": 12.5, "spread": 0.1}}, "in_r²SCAN": {"with_no_vacancy": {"distance_from_the_site_Å": 0.2, "neighbours": {"N": {"count": 2, "shortest_Å": 2.06, "mean_Å": 2.11}, "Ta": {"count": 11, "shortest_Å": 2.71, "mean_Å": 2.97}}, "charge_e": 0.89, "volume_Å³": 10.8, "moment_μB": 0.0}, "at_the_start": {"neighbours": {"Ta": {"count": 8, "shortest_Å": 2.78, "mean_Å": 2.96}}, "charge_e": 0.36, "volume_Å³": 16.1, "moment_μB": 0.0, "atoms_near": "N -2.27 0.60 -1.42; Ta 2.46 1.12 0.65; Ta -0.64 -2.64 0.71; Ta 1.47 -1.24 2.09; Ta 2.31 -1.19 -1.16; Ta 0.32 1.41 2.57; Ta -2.48 -1.37 -0.89; Ta 0.37 3.11 0.22; N 0.05 2.62 -1.97; Ta -0.38 -2.12 -2.57; Ta 1.93 1.85 -2.25"}, "at_the_top": {"neighbours": {"Ta": {"count": 8, "shortest_Å": 2.67, "mean_Å": 2.97}}, "charge_e": 0.49, "volume_Å³": 15.6, "moment_μB": 0.0, "atoms_near": "Ta 0.87 1.42 2.09; Ta -0.16 -2.74 0.14; N -1.78 0.51 -2.07; Ta 1.96 -1.31 1.51; Ta -1.92 -1.48 -1.57; Ta 2.90 1.04 0.06; Ta 0.86 3.03 -0.36; Ta -0.46 -1.58 2.73; Ta -3.01 0.98 -0.37; Ta 2.60 -1.28 -1.73; Ta -2.22 0.95 2.40"}, "moving_most_across_the_top": "the guest", "at_the_end": {"neighbours": {"Ta": {"count": 8, "shortest_Å": 2.68, "mean_Å": 2.83}}, "charge_e": null, "moment_μB": 0.0}, "jump_Å": 1.48, "neighbours_left_behind": 4, "other_atoms_that_moved_over_1_Å": [], "band": [[0.0, 0.0], [0.2, 0.02], [0.6, 0.07], [0.8, 0.09], [0.9, 0.08], [1.3, 0.01], [1.5, -0.02]], "moved_with_spin": false, "rise_in_the_cell's_pressure_from_start_to_top_GPa": 0.09, "estimated_change_at_a_relaxed_volume_eV": {"barrier": 0.01}}}, {"hop": 3, "cell": 2, "between_sites_of": "Ta", "barrier_eV": {"r²SCAN": 0.61, "PBEsol": 0.61, "RPBE": 0.5}, "end_over_start_eV": {"r²SCAN": -0.73, "PBEsol": -0.64, "RPBE": -0.59}, "substitution_energy_eV": {"r²SCAN": 0.04, "PBEsol": 0.1, "RPBE": 0.03}, "binding_to_the_vacancy_eV": {"r²SCAN": 0.6, "PBEsol": 0.55, "RPBE": 0.53}, "activation_over_the_host's_own_atom_eV": {"r²SCAN": -0.55, "PBEsol": -0.49, "RPBE": -0.56}, "barrier_of_the_host's_own_atom_eV": {"r²SCAN": 0.56, "PBEsol": 0.56, "RPBE": 0.53}, "vacancy's_formation_energy_with_no_guest_eV": {"PBEsol": 4.45, "RPBE": 4.03}, "log10_of_the_hop's_rate_per_s": {"100 °C": {"r²SCAN": 4.6, "PBEsol": 4.6, "RPBE": 6.1, "spread": 1.5}, "400 °C": {"r²SCAN": 8.6, "PBEsol": 8.5, "RPBE": 9.4, "spread": 0.9}}, "in_r²SCAN": {"with_no_vacancy": {"distance_from_the_site_Å": 0.2, "neighbours": {"N": {"count": 1, "shortest_Å": 2.12, "mean_Å": 2.12}, "Ta": {"count": 8, "shortest_Å": 2.78, "mean_Å": 2.86}}, "charge_e": null, "moment_μB": 0.0}, "at_the_start": {"neighbours": {"N": {"count": 1, "shortest_Å": 2.01, "mean_Å": 2.01}, "Ta": {"count": 7, "shortest_Å": 2.75, "mean_Å": 2.85}}, "charge_e": 0.5, "volume_Å³": 15.0, "moment_μB": 0.0, "atoms_near": "N 1.70 0.36 1.00; Ta 0.70 -0.54 2.61; Ta -1.95 0.49 -1.90; Ta 2.62 0.42 -0.89; Ta -0.30 -2.84 0.16; Ta 0.50 1.92 -2.09; Ta -2.20 -1.07 1.56; Ta -1.26 1.54 2.27; N -0.29 2.89 1.07; Ta -1.70 3.07 -0.48; Ta 2.52 -2.39 -0.83"}, "at_the_top": {"neighbours": {"Ta": {"count": 7, "shortest_Å": 2.65, "mean_Å": 2.96}}, "charge_e": 0.46, "volume_Å³": 16.3, "moment_μB": 0.0, "atoms_near": "Ta -2.00 1.33 -1.11; Ta -0.18 -2.30 1.32; N 0.98 -2.45 -0.90; Ta 0.50 2.60 -1.08; Ta 2.70 1.07 0.09; N 1.92 1.03 1.96; Ta 2.61 -1.74 0.18; Ta -2.64 -1.77 -0.06; Ta -2.12 -0.44 2.56; Ta 0.77 0.07 3.30; Ta -1.94 -0.84 -2.80"}, "moving_most_across_the_top": "the guest", "at_the_end": {"neighbours": {"N": {"count": 2, "shortest_Å": 1.98, "mean_Å": 2.02}, "Ta": {"count": 11, "shortest_Å": 2.88, "mean_Å": 3.06}}, "charge_e": 1.12, "volume_Å³": 11.0, "moment_μB": 0.0}, "jump_Å": 2.78, "neighbours_left_behind": 5, "other_atoms_that_moved_over_1_Å": [], "band": [[0.0, 0.0], [0.2, 0.08], [0.6, 0.37], [1.2, 0.6], [1.9, 0.15], [2.5, -0.52], [2.8, -0.79], [2.8, -0.86]], "moved_with_spin": false, "rise_in_the_cell's_pressure_from_start_to_top_GPa": 0.39, "estimated_change_at_a_relaxed_volume_eV": {"barrier": 0.0}}}, {"hop": 4, "cell": 3, "between_sites_of": "Ta", "barrier_eV": {"r²SCAN": 0.67, "PBEsol": 0.45, "RPBE": 0.55}, "end_over_start_eV": {"r²SCAN": -1.06, "PBEsol": -1.25, "RPBE": -1.06}, "substitution_energy_eV": {"r²SCAN": -0.44, "PBEsol": -0.37, "RPBE": -0.32}, "binding_to_the_vacancy_eV": {"r²SCAN": 0.07, "PBEsol": 0.06, "RPBE": 0.06}, "activation_over_the_host's_own_atom_eV": {"r²SCAN": -0.03, "PBEsol": -0.16, "RPBE": -0.15}, "barrier_of_the_host's_own_atom_eV": {"r²SCAN": 0.63, "PBEsol": 0.56, "RPBE": 0.64}, "vacancy's_formation_energy_with_no_guest_eV": {"r²SCAN": 2.87, "PBEsol": 2.98, "RPBE": 2.57}, "log10_of_the_hop's_rate_per_s": {"100 °C": {"r²SCAN": 3.8, "PBEsol": 6.8, "RPBE": 5.5, "spread": 3.0}, "400 °C": {"r²SCAN": 8.1, "PBEsol": 9.8, "RPBE": 9.0, "spread": 1.7}}, "in_r²SCAN": {"with_no_vacancy": {"distance_from_the_site_Å": 0.1, "neighbours": {"N": {"count": 2, "shortest_Å": 1.96, "mean_Å": 1.96}, "Ta": {"count": 9, "shortest_Å": 2.58, "mean_Å": 2.79}}, "charge_e": 1.26, "volume_Å³": 8.1, "moment_μB": 0.0}, "at_the_start": {"neighbours": {"N": {"count": 2, "shortest_Å": 1.93, "mean_Å": 1.94}, "Ta": {"count": 7, "shortest_Å": 2.6, "mean_Å": 2.72}}, "charge_e": null, "moment_μB": 0.0, "atoms_near": "N 1.63 0.71 -0.73; N -0.99 -1.32 1.04; Ta 1.30 2.09 0.85; Ta 1.43 -1.03 -1.93; Ta -0.73 0.30 2.53; Ta -1.16 -2.27 -0.95; Ta -1.49 0.56 -2.21; Ta -2.73 -0.17 0.27; Ta -1.50 2.53 0.14; Ta 0.70 -2.91 1.54; Ta 0.94 2.28 -2.30; N -2.60 1.18 1.91"}, "at_the_top": {"neighbours": {"N": {"count": 2, "shortest_Å": 1.97, "mean_Å": 2.11}, "Ta": {"count": 6, "shortest_Å": 2.61, "mean_Å": 2.87}}, "charge_e": 1.15, "volume_Å³": 12.3, "moment_μB": 0.0, "atoms_near": "N 0.33 1.35 -1.39; N -2.04 -0.78 0.51; Ta 0.25 -0.42 -2.57; Ta 0.12 2.66 0.24; Ta -0.39 -2.47 1.11; Ta -1.75 0.83 1.95; N 1.73 -2.19 1.15; Ta -2.17 -1.70 -1.40; Ta 2.36 -2.01 -1.26; Ta 2.45 1.80 -1.82; N -0.46 0.42 3.54"}, "moving_most_across_the_top": "the guest", "at_the_end": {"neighbours": {"N": {"count": 1, "shortest_Å": 2.03, "mean_Å": 2.03}, "Ta": {"count": 9, "shortest_Å": 2.84, "mean_Å": 3.03}}, "charge_e": 0.66, "volume_Å³": 14.5, "moment_μB": 0.0}, "jump_Å": 3.15, "neighbours_left_behind": 8, "other_atoms_that_moved_over_1_Å": [], "band": [[0.0, 0.0], [0.3, 0.14], [0.9, 0.51], [1.3, 0.66], [1.8, 0.21], [2.3, -0.4], [2.8, -0.87], [3.1, -1.11]], "moved_with_spin": false, "rise_in_the_cell's_pressure_from_start_to_top_GPa": -0.3, "estimated_change_at_a_relaxed_volume_eV": {"barrier": -0.02}}}], "run_times": ["r²SCAN relaxations and elastic bands in our DFT code, for a hop into a vacancy, 3 runs (99 atoms): 32 to 48 s each on one H100.", "searches for lower electronic states, and single points in r²SCAN, PBEsol and RPBE, in our DFT code, 10 runs (99 to 100 atoms): 51 to 161 s each on one H200.", "a search for paths on the learned potential PET-MAD-S 1.6, 4 runs (99 atoms): 353 to 1,010 s each on 4 vCPUs (AMD EPYC, Intel Xeon).", "r²SCAN relaxations and elastic bands in our DFT code, for a hop into a vacancy, 4 runs (99 atoms): 700 to 1,407 s each on 16 vCPUs (AMD EPYC).", "r²SCAN relaxations in our DFT code, of a guest on the host's site, 4 runs (100 atoms): 240 to 462 s each on 8 vCPUs (AMD EPYC).", "searches for lower electronic states, and single points in r²SCAN, PBEsol and RPBE, in our DFT code, 4 runs (100 atoms): 2,088 to 2,494 s each on 16 vCPUs (AMD EPYC, Intel Xeon).", "r²SCAN relaxations and elastic bands in our DFT code, for a hop into a vacancy (99 atoms): 36 s on one H200.", "r²SCAN relaxation of an element's crystal in our DFT code, 2 runs (1 atoms): 6 to 11 s each on 8 vCPUs (AMD EPYC).", "PBEsol relaxation of an element's crystal in our DFT code, 2 runs (1 atoms): 5 to 8 s each on 8 vCPUs (AMD EPYC).", "RPBE relaxation of an element's crystal in our DFT code, 2 runs (1 atoms): 6 to 9 s each on 8 vCPUs (AMD EPYC).", "searches for lower electronic states, and single points in r²SCAN, PBEsol and RPBE, in our DFT code (100 atoms): 65 s on one H100."]}